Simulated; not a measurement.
{"formula": "RhBe", "space_group": "Pm-3m", "property": "plasma frequency and Fermi velocity", "method": {"name": "r²SCAN", "program": "The DFT code and BoltzTraP2 26.3.1", "known_error": "In our tests on 28 metals, its plasma frequencies missed the measured ones by 13% in the median and were mostly too high, most of all in the magnets Fe and FeSn, at 1.7 and 2.6 times the measured."}, "notes": ["BoltzTraP2 interpolated the bands from 330 irreducible k-points. The sums over the Fermi surface are at 300 K, without spin–orbit coupling. The plasma frequency is Drude's, unscreened. All electrons are taken to have one mean free path λ, which isn't calculated. Correlations that make electrons heavier are left out."], "structure": {"cell": {"a": 2.764}, "sites": [["Rh", "1a", 0, 0, 0], ["Be", "1b", 0.5, 0.5, 0.5]], "relaxed_in": "r²SCAN", "starting_structure": "a calculated one from the Materials Project"}, "values": {"plasma_frequency_eV": 8.86, "rms_fermi_velocity_1e5_m_per_s": 7.15, "resistivity_times_mean_free_path_1e-16_ohm_m2": 5.47}, "ground_state": {"method": "r²SCAN", "program": "dft", "energy_above_hull_meV_per_atom": 0, "magnetic_order": "none"}, "run_times": {"this_property": ["r²SCAN single point with band energies, 3 runs (2 atoms, 2,048 k-points): from 4 s (bands at 140 k-points) to 4 s (bands at 320 k-points) on 4 vCPUs (AMD EPYC), summing to 12 s.", "BoltzTraP2, band interpolation and Boltzmann transport, 2 runs (2 atoms, 3 bands): 9 s (140 irreducible k-points) and 9 s (330 irreducible k-points) on 4 vCPUs (AMD EPYC).", "Together these used 2.0 vCPU-minutes."]}}